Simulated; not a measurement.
{"formula": "Cs3Sb2Br9", "space_group": "P-3m1", "property": "relaxed structure and ground state", "method": {"name": "r²SCAN", "program": "ABINIT 10.8.3", "in_general": "The crystal is relaxed with density functional theory in ABINIT, a plane-wave PAW code, using r²SCAN, a meta-GGA functional, with spin. DFT starts from a learned potential's guess (PET-MAD or PET-OMat) where that lies near the starting structure, and from the starting structure too where the guess goes far. A few collinear magnetic orders are tried wherever a moment survives, and the relaxation keeps the starting symmetry unless such an order lowers it. All this is at 0 K, for perfectly ordered crystals, without zero-point energy, spin–orbit coupling, a Hubbard U or long-range dispersion forces. ABINIT's PAW files are the JTH set, which was made with PBE."}, "values": {"volume_Å3_per_atom": 38.61, "density_g_per_cm3": 4.18, "formation_energy_eV_per_atom": -1.35, "band_gap_eV": 2.13, "least_direct_gap_eV": 2.13, "magnetic_order": "none"}, "structure": {"cell": {"a": 7.983, "c": 9.794}, "sites": [["Cs", "1a", 0, 0, 0], ["Cs", "2d", "1/3", "2/3", 0.3298], ["Sb", "2d", "1/3", "2/3", 0.8119], ["Br", "3e", 0.5, 0, 0], ["Br", "6i", 0.1713, 0.8287, 0.6633]], "relaxed_in": "r²SCAN", "starting_structure": "a measured one from the Crystallography Open Database", "before_relaxation": {"space_group": "P-3m1", "cell": {"a": 7.93, "c": 9.716}, "sites": [["Cs", "1a", 0, 0, 0], ["Cs", "2d", "1/3", "2/3", 0.315], ["Sb", "2d", "1/3", "2/3", 0.82], ["Br", "3e", 0.5, 0, 0], ["Br", "6i", 0.163, 0.837, 0.655]]}}, "measured": ["Measured at an unlisted temperature: a = 7.930 Å and c = 9.716 Å (Izvestiya Akademii Nauk SSSR, Neorganicheskie Materialy 29, 410, 1993; COD 1537138). The relaxed volume is 2.1% larger. In the measured cell, the relaxed fractional coordinates put every atom within 0.15 Å of its measured place."], "notes_on_the_results": {"notes": ["Relaxed Cs₃Sb₂Br₉: space group P-3m1, 14 atoms in the primitive cell, 38.61 Å³ per atom, 4.18 g/cm³", "Neighbours: Cs1 has 12 Br (6 at 3.99 and 6 at 4.06 Å) [CsBr₁₂ cuboctahedron]. Cs2 has 12 Br (3 at 3.96, 3 at 3.97 and 6 at 3.99 Å) [CsBr₁₂ cuboctahedron]. Sb has 6 Br (3 at 2.67 and 3 at 2.95 Å). Br1 has 2 Sb at 2.95 Å (180° apart) and 4 Cs (2 at 3.97 and 2 at 3.99 Å). Br2 has 1 Sb at 2.67 Å and 4 Cs (1 at 3.96, 2 at 3.99 and 1 at 4.06 Å).", "DFT ends in this structure both from the starting structure and from a learned potential's guess.", "Formation energy: −1.350 eV per atom, from bcc Cs (space group Im-3m), rhombohedral Sb (space group R-3m) and solid Br₂ (space group Cmce).", "Magnetism: no moments survive from a start with parallel spins.", "Band gap (r²SCAN): 2.13 eV, direct, at Γ."]}, "run_times": {"this_calculation": ["ABINIT, r²SCAN single point, 2 runs (14 atoms, 18 k-points, spin-polarised, light settings): 6.2 to 8.0 min each on 16 vCPUs.", "The learned potential PET-OMat, finite-difference Hessian to precondition DFT's relaxation, 3 runs (14 atoms): 12 to 14 s each on 4 vCPUs (AMD EPYC), summing to 39 s.", "ABINIT, r²SCAN relaxation, 3 runs (14 atoms): from 9.2 min (18 k-points, 3 steps) to 13 min (36 k-points, 3 steps) on 16 vCPUs, summing to 35 min.", "ABINIT, r²SCAN single point with band energies (14 atoms, 18 k-points, bands at 77 k-points): 13 min on 16 vCPUs (AMD EPYC).", "Together these used 17 vCPU-hours."]}}